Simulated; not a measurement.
{"formula": "ZrTiSe4", "space_group": "P2/m", "property": "one free layer's structure and bands, and the energy to peel it off the crystal", "method": {"name": "r²SCAN+rVV10, with HSE06 for the gap that is marked so", "program": "dft", "known_error": "In our tests its exfoliation energies lay within the wide scatter of measurements for three crystals and 35% under the one measurement for a fourth, the gaps of 11 monolayers were on average a fifth narrower than tunnelling spectra give on a substrate (which itself narrows them), and the ionisation energies of three dichalcogenides were within 0.15 eV of the usual values on a substrate, so that with the narrow gaps their affinities came out 0.4 to 0.6 eV too large, while wide-gap BN's ionisation energy was 1.5 eV too small. Those tests were all without HSE06."}, "notes": ["The layer's values leave out spin–orbit coupling.", "The shortest contact between the crystal's layers is Se–Se.", "The layer was relaxed with about 14 Å of vacuum between its images, keeping its symmetry, and wasn't tested for distortions or unstable vibrations. Its cell is converged to about 0.3% by its stress, with any steps made between relaxations in fixed cells.", "The space group and the ground state are the bulk crystal's, as are the sizes of the errors in the later notes, though their warnings about the method hold for the layer too."], "caution": "Some of these results are doubtful; see the notes after them.", "structure": {"free_layer": {"layer_group_in_its_standard_setting": "p2/m11", "cell": {"a": 3.675, "b": 6.37, "gamma": 90.0}, "columns": ["element", "x", "y", "height_Å"], "atoms": [["Zr", 0.0, 0.0, 0.0], ["Ti", 0.5, 0.5, 0.0], ["Se", 0.5, 0.1791, -1.565], ["Se", 0.0, 0.6546, -1.517], ["Se", 0.0, 0.3454, 1.517], ["Se", 0.5, 0.8209, 1.565]], "relaxed_in": "r²SCAN+rVV10"}, "bulk_crystal": {"cell": {"a": 6.37, "b": 3.675, "c": 6.113, "beta": 90.06}, "sites": [["Zr", "1a", 0, 0, 0], ["Ti", "1e", 0.5, 0.5, 0], ["Se", "2m", 0.3455, 0, 0.248], ["Se", "2n", 0.1787, 0.5, 0.7436]], "relaxed_in": "r²SCAN+rVV10", "starting_structure": "a calculated one from the Materials Project"}}, "values": {"exfoliation_energy_meV_per_Å2": 20.2, "exfoliation_energy_meV_per_atom": 79, "layer_band_gap_eV": 0.17, "layer_gap_is_direct": null, "layer_least_direct_gap_eV": 0.21, "layer_least_direct_gap_at": "Γ", "layer_band_gap_hse06_eV": 0.56, "layer_ionisation_energy_eV": 5.63, "layer_electron_affinity_eV": 5.46, "layer_magnetic_order": "none", "layer_thickness_between_outermost_nuclei_Å": 3.13, "layer_strain_when_freed_percent": 0.0, "layer_spacing_in_the_crystal_Å": 6.11, "shortest_contact_between_layers_Å": 3.65}, "ground_state": {"method": "r²SCAN+rVV10", "program": "dft", "energy_above_hull_meV_per_atom": 20, "magnetic_order": "none"}, "notes_on_the_results": {"notes": ["The layer's gap comes out indirect, with its valence top at Γ and its conduction bottom at S, but by under 0.1 eV, too little for the method to settle.", "In HSE06, by the DFT code, at the same positions and without spin–orbit coupling, the layer's gap is 0.56 eV, direct or nearly so. The crystal's gap in HSE06 is 0.41 eV.", "The remaining notes are on the crystal's structure and ground state.", "The ground state's bands, in r²SCAN+rVV10, touch or overlap only slightly, and that functional can close a real gap."]}, "run_times": {"this_property": ["r²SCAN+rVV10 single point, 11 runs (6 atoms): from 10 s to 58 s (both of those: 1,485 k-points) on 16 vCPUs, summing to 5.2 min.", "r²SCAN+rVV10 single point, 2 runs (6 atoms, cell with vacuum): 27 s (45 k-points) and 42 s (135 k-points) on 4 vCPUs (Intel Xeon).", "r²SCAN+rVV10 relaxation in a fixed cell, 3 runs (6 atoms, 135 k-points, cell with vacuum): from 20 s to 82 s (both of those: 3 steps) on 16 vCPUs, summing to 2.5 min.", "r²SCAN+rVV10 single point with band energies (6 atoms, 45 k-points, bands at 114 k-points, cell with vacuum): 9 s on 16 vCPUs (AMD EPYC).", "r²SCAN+rVV10 single point with band energies (6 atoms, 45 k-points, bands at 25 k-points, cell with vacuum): 53 s on 4 vCPUs (Intel Xeon).", "HSE06 single point with band energies, 6 runs (6 atoms, 70 k-points): from 1.8 min (bands at 2 k-points) to 6.6 min (bands at 12 k-points) on 32 vCPUs, summing to 21 min.", "HSE06 single point with band energies, 2 runs (6 atoms, 108 k-points): 40 s (bands at 3 k-points) and 50 s (bands at 5 k-points) on 16 vCPUs (AMD EPYC).", "HSE06 single point (6 atoms, 70 k-points): 66 s on 32 vCPUs (AMD EPYC).", "HSE06 single point (6 atoms, 108 k-points): 33 s on 16 vCPUs (AMD EPYC).", "Together these used 14 vCPU-hours."]}}